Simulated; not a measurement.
{"formula": "Ni4ZnGa", "space_group": "C2/m", "property": "electric field gradients and quadrupole couplings", "method": {"name": "r²SCAN", "program": "our DFT code", "known_error": "In our tests on 74 crystals, 83 quadrupole couplings of various elements lay typically 10% from the measured ones, and within 25% four times in five, though small ones can be far off."}, "notes": ["The gradients are for atoms at rest. Vzz is the tensor's principal value of largest size. A coupling is the size of eQVzz/h, for the isotope's tabulated quadrupole moment Q (Stone, IAEA, INDC(NDS)-0833, 2021). A site's number counts its element's sites in the structure's order."], "caution": "Some of these results are doubtful; see the notes after them.", "values": {"sites": {"Ni1": {"Vzz_1e21_V_per_m2": -1.14, "asymmetry": 0.31, "isotope": "61Ni", "quadrupole_coupling_size_MHz": 4.47, "highest_NQR_line_MHz": 2.27}, "Ni2": {"Vzz_1e21_V_per_m2": -0.85, "asymmetry": 0.94, "isotope": "61Ni", "quadrupole_coupling_size_MHz": 3.34, "highest_NQR_line_MHz": 1.9}, "Zn": {"Vzz_1e21_V_per_m2": 2.46, "asymmetry": 0.26, "isotope": "67Zn", "quadrupole_coupling_size_MHz": 7.25, "highest_NQR_line_MHz": 2.15}, "Ga": {"Vzz_1e21_V_per_m2": 4.13, "asymmetry": 0.31, "Vzz_axis": "along b (towards a neighbouring Ga)", "isotope": "69Ga", "quadrupole_coupling_size_MHz": 17.1, "highest_NQR_line_MHz": 8.66}}}, "structure": {"cell": {"a": 8.375, "b": 2.596, "c": 6.806, "beta": 113.93}, "sites": [["Ni", "4i", 0.3319, 0, 0.1678], ["Ni", "4i", 0.3353, 0, 0.6657], ["Zn", "2a", 0, 0, 0], ["Ga", "2c", 0, 0, 0.5]], "relaxed_in": "r²SCAN", "starting_structure": "a calculated one from the Alexandria database"}, "ground_state": {"method": "r²SCAN", "program": "our DFT code", "energy_above_hull_meV_per_atom": 86, "magnetic_order": "none"}, "notes_on_the_results": {"notes": ["By Löwdin's projections, Ga's p orbital along the axis of Vzz holds 0.78 electrons, and the two across it 0.97 each on average. These counts move charge from anions to cations, so they compare only between sites with like neighbours, and to about 0.03 electron. In our tests an imbalance of under 0.2 electron followed the gradient poorly.", "The gradient at Ni1 and Ni2 is less sure than the known error says. In our repeats of gradients over 0.3 × 10²¹ V/m² that passed our other checks, our DFT code's and VASP's sizes differed by over a quarter at 17 of 48 sites of Ni and 12 of 44 of Ir, against 4% of all others.", "At Ni1, Ni2 and Zn, a coarser mesh of k-points may change the gradient by up to a quarter, or by 0.04 × 10²¹ V/m² where it is small.", "Where the asymmetry is near 1, Vzz's sign and axis say little."]}, "run_times": {"this_property": ["Our DFT code, r²SCAN single point with electric field gradients, 2 runs (6 atoms): 12 s (2,904 k-points) and 33 s (5,880 k-points) on 16 vCPUs (AMD EPYC).", "Our DFT code, r²SCAN single point (6 atoms, 1,458 k-points): 44 s on 4 vCPUs (Intel Xeon).", "Together these used 15 vCPU-minutes."]}}